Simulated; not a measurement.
{"material": "A free film of tetragonal (P4₂/nmc) ZrO2 with (112) faces, 8 layers of cations thick, at its crystal's own lattice, with 1 × (O replaced by NH) on each face of the cell", "series": ["A free film of tetragonal (P4₂/nmc) ZrO2 with (112) faces, 8 layers of cations thick, at its crystal's own lattice, with both faces ended alike. What changes is the ending.", "A free film of a compound in the phase tetragonal (P4₂/nmc) with (112) faces, 8 layers of cations thick, at its crystal's own lattice, with 1 × (O replaced by NH) on each face of the cell. What changes is the compound.", "A free film of ZrO2 with faces that come from the fluorite cube's {110}, 8 layers of cations thick, at its crystal's own lattice, with 1 × (O replaced by NH) on each face of the cell. What changes is the phase and its face.", "A free film of tetragonal (P4₂/nmc) ZrO2 with (112) faces, 8 layers of cations thick, at its crystal's own lattice, with n × (O replaced by NH) on each face of the cell. What changes is the number n."], "method": "Plane-wave PAW DFT in VASP 6.6.1, with static nuclei and a 600 eV cutoff, on a neutral periodic film of Zr16O30N2H2 with 14 Å of vacuum and a dipole correction. It was cut from the crystal's r²SCAN+rVV10 structure (indexed on a cell of 3.595, 3.595 and 5.204 Å at 90.0°, 90.0° and 90.0°), with a face of 5.084 × 7.275 Å at 90.0°. Energies are on a 2×1 k-mesh that is shifted off Γ. Levels are on a 2×2 one with Γ, which can miss a band's edge, and so are HSE06's energies, as differences from r²SCAN+rVV10's. One-shot HSE06 is HSE06's energy and levels on r²SCAN+rVV10's orbitals, without self-consistency. There is no vibrational energy, substrate or electrode. The learned potential PET-MAD, with an electrostatic term of ours, relaxed 429 arrangements of a face on 1 cut of the crystal, with the inside held, and then 48 whole films. It also relaxed 8 starts made from the forms that like films take at another thickness or strain, in a smaller cell or in a like compound. This film comes from such a start. With steps from PET-MAD, r²SCAN+rVV10 relaxed 8 structures, and this is the lowest that keeps the phase. The others ended +0.02, +0.09, +0.13, +0.24, +0.25, +0.28 and +0.29 eV from it. No larger cell was searched, and no other phase unless this film or a like one fell into it. Every atom was free, with no symmetry. The other functionals' values are single points on that structure and on its crystal's. By our own marks, a film keeps its phase if at most a twentieth of its middle layers' bonds break, as few are new, and as vectors they lie within 0.3 Å of the crystal's on average, and keep 40% of the differences between their lengths. A bond that moves by over 1.2 Å counts as broken.", "known_errors": ["We have no measured energy for this sort of ending.", "The crystals' ionisation energies in HSE06, one-shot or self-consistent, against 9 from photoemission on oxides and GaN: 7% off on average (our mark is 10%), and 3 are too large in size; the changes between them are 71% off (mark 50%), and 24 of 27 go the right way. This missed our marks.", "A search with twice the effort, from another seed, found a lower form, by over 0.02 J/m², in 3 of 34 films with an ending or moved ions that keep their phase. The largest gain was 0.09 J/m², or 8% of their mean surface energy.", "The records give the forms so found, but a film with no such start may have missed as much.", "With hydrogen on the faces, the levels depend on which of several nearly tied arrangements is lowest. In 33 of our first 94 watered films with several forms, those within 0.1 eV of each other differed by over 0.5 eV in the vacuum's step, and by up to 1.9 eV, or 30% of an ionisation energy.", "In PBEsol, Quantum ESPRESSO's energies for each area differ from VASP's by 1.1% on average, in 82 of our bare films.", "On average over the 319 of our bare ZrO2 films that had both, one-shot HSE06 differs from self-consistent HSE06 by 0.2% in the energy for each area, +0.05 eV (+0.6%) in the ionisation energy and +0.12 eV (+2.4%) in the gap."], "doubts": ["Some of these results are doubtful; see the notes after them."], "thickness_at_the_crystal's_density_nm": 1.45, "r²SCAN+rVV10_phase": "Of the 96 bonds that its middle has as cut, it has broken 2, and it has made 0 new. As vectors they lie 0.18 Å from the crystal's, and have 90% of the differences between their lengths. The coordination there is 6.7. So it keeps its phase.", "energies": {"about": "The film's energy over that of its crystal and the gases, for the area of its two faces, so it's their mean. The cell takes up 2 NH3 and gives off 2 H2O, as free molecules at 0 K.", "surface_energy_J_per_m2": {"r²SCAN+rVV10": 2.305, "r²SCAN": 2.076, "PBEsol": 1.9, "LDA": 2.16, "one-shot HSE06": 1.911, "HSE06": 1.912, "spread_as_percent_of_the_main_value": 18}, "the_compound's_usual_phase": "monoclinic (P2₁/c)", "the_film's_energy_over_that_phase's_crystal_and_the_gases_meV_per_cation": {"r²SCAN+rVV10": 726.1, "r²SCAN": 678.7, "PBEsol": 627.0, "LDA": 678.0, "one-shot HSE06": 648.1, "HSE06": 647.1}, "its_own_crystal's_part_of_that_meV_per_cation": {"r²SCAN+rVV10": 60.9, "r²SCAN": 79.8, "PBEsol": 78.7, "LDA": 54.7, "one-shot HSE06": 96.6, "HSE06": 95.3}, "coverage": "2.70 × (O replaced by NH) per nm²", "energy_of_the_change_from_the_bare_film_eV": {"for": "each (O replaced by NH)", "r²SCAN+rVV10": 0.916, "r²SCAN": 0.969, "PBEsol": 0.774, "LDA": 0.747, "one-shot HSE06": 0.874, "HSE06": 0.872, "methods_agree_on_the_sign": "yes"}}, "r²SCAN+rVV10_stress": {"about": "The film's stress beyond its crystal's, as the mean of its two faces. It's positive where a face would shrink, and x is along the cell's first axis.", "surface_stress_N_per_m": {"xx": -2.66, "yy": 7.73, "xy": -0.02}}, "levels_eV": {"the_top's_vacuum_over_the_bottom's": {"r²SCAN+rVV10": -0.01, "r²SCAN": -0.01, "PBEsol": -0.01, "LDA": -0.01, "HSE06": -0.01}, "about_the_edges": "Against the vacuum beside each face. The film's own edges are its last filled and first empty levels, wherever in the film they lie. The crystal's edges are those of the bulk, placed by the mean potential at the middle layers' cations, so they leave out surface states and confinement.", "the_film's_own_edges": {"r²SCAN+rVV10": {"top": {"ionisation_energy": 5.91, "electron_affinity": 1.95}, "bottom": {"ionisation_energy": 5.92, "electron_affinity": 1.95}, "gap": 3.96}, "one-shot HSE06": {"top": {"ionisation_energy": 6.61, "electron_affinity": 1.47}, "bottom": {"ionisation_energy": 6.61, "electron_affinity": 1.48}, "gap": 5.13}, "HSE06": {"top": {"ionisation_energy": 6.51, "electron_affinity": 1.48}, "bottom": {"ionisation_energy": 6.52, "electron_affinity": 1.49}, "gap": 5.03}}, "the_crystal's_edges": {"r²SCAN+rVV10": {"top": {"ionisation_energy": 6.54, "electron_affinity": 1.95}, "bottom": {"ionisation_energy": 6.55, "electron_affinity": 1.96}, "gap": 4.58}, "one-shot HSE06": {"top": {"ionisation_energy": 7.26, "electron_affinity": 1.46}, "bottom": {"ionisation_energy": 7.27, "electron_affinity": 1.47}, "gap": 5.8}, "HSE06": {"top": {"ionisation_energy": 7.17, "electron_affinity": 1.46}, "bottom": {"ionisation_energy": 7.18, "electron_affinity": 1.47}, "gap": 5.7}}, "change_in_the_crystal's_ionisation_energy_from_the_bare_film_as_the_faces'_mean": {"r²SCAN+rVV10": -0.55, "one-shot HSE06": -0.56, "HSE06": -0.62, "methods_agree_on_the_sign": "yes"}}, "r²SCAN+rVV10_structure": {"about": "Coordinations are Hoppe's effective ones, with their weighted bond lengths. An anion's charge is Bader's, with its hydrogens'. A face's anions are those down to 1.2 Å under its outer layer of cations.", "space_group_within_0.05_A": "P2_1", "its_cut_leaves_two_like_faces": true, "the_crystal": {"coordination": 6.7, "bond_A": 2.156, "bader_charge_e": 2.69, "anions": ["8 O on 4 cations at 2.23 Å, -1.34 e"]}, "layers_of_cations_from_the_top": {"coordination": [5.3, 6.3, 6.9, 6.4, 6.4, 6.9, 6.3, 5.3], "bond_A": [2.121, 2.14, 2.182, 2.146, 2.146, 2.182, 2.14, 2.121], "bader_charge_e": [2.58, 2.62, 2.67, 2.68, 2.68, 2.67, 2.62, 2.58]}, "spacings_between_them_A": [1.54, 1.901, 1.838, 1.801, 1.837, 1.902, 1.54], "their_changes_from_the_crystal's_percent": [-15.3, 4.5, 1.1, -1.0, 1.0, 4.6, -15.3], "each_face's_anions_and_any_foreign_ones_inside": {"top": ["3 O on 3 cations at 2.16 Å, -1.33 e", "1 OH on 2 cations at 2.33 Å, -0.74 e"], "bottom": ["3 O on 3 cations at 2.16 Å, -1.33 e", "1 OH on 2 cations at 2.33 Å, -0.74 e"], "inside": ["2 N on 4 cations at 2.14 Å, -1.64 e"]}, "cell_A": [[5.084, 0.0, 0.0], [0.0, 7.275, 0.0], [0.0, 0.0, 28.4]], "fractional_positions": {"H": "0.3430 0.6026 0.7543; 0.8422 0.7813 0.2457", "O": "0.1527 0.6032 0.7513; 0.7272 0.0866 0.7330; 0.2004 0.0727 0.7225; 0.7054 0.5813 0.7207; 0.2417 0.3684 0.6707; 0.2160 0.7882 0.6627; 0.7199 0.8581 0.6605; 0.2752 0.0941 0.6070; 0.7867 0.5971 0.6012; 0.2834 0.5484 0.5909; 0.8007 0.0596 0.5839; 0.2816 0.8452 0.5400; 0.7754 0.3495 0.5371; 0.2729 0.2930 0.5271; 0.7789 0.7920 0.5256; 0.2787 0.5918 0.4744; 0.7727 0.0910 0.4729; 0.2751 0.0343 0.4630; 0.7812 0.5386 0.4600; 0.3005 0.3243 0.4162; 0.7829 0.8353 0.4091; 0.2862 0.7872 0.3988; 0.7747 0.2898 0.3930; 0.2195 0.5261 0.3396; 0.7159 0.5957 0.3373; 0.7412 0.0154 0.3291; 0.2047 0.8027 0.2793; 0.6994 0.3113 0.2776; 0.2263 0.2979 0.2670; 0.6519 0.7807 0.2487", "Zr": "0.9595 0.8402 0.7176; 0.9452 0.3288 0.7176; 0.4747 0.0900 0.6711; 0.5236 0.5756 0.6556; 0.0108 0.3203 0.5978; 0.0224 0.8327 0.5950; 0.5240 0.5692 0.5322; 0.5274 0.0725 0.5312; 0.0274 0.3113 0.4689; 0.0238 0.8145 0.4677; 0.5220 0.5515 0.4050; 0.5103 0.0640 0.4022; 0.0232 0.8088 0.3444; 0.9741 0.2944 0.3289; 0.4443 0.0556 0.2824; 0.4590 0.5443 0.2824", "N": "0.7417 0.3071 0.6564; 0.2413 0.0771 0.3436"}}, "notes_on_the_results": {"doubts": ["The bare film that its change counts from is only metastable, 0.11 J/m² over one that has left the phase, in r²SCAN+rVV10."]}, "run_times": ["a crystal's r²SCAN+rVV10 relaxation in VASP, with steps from PET-MAD, 10 runs (12 to 24 atoms): 274 to 1,537 s each on 16 vCPUs (AMD EPYC, Intel Xeon).", "a search of the faces with the learned potential PET-MAD, 5 runs (48 to 50 atoms): 196 to 399 s each on 16 vCPUs (AMD EPYC, Intel Xeon).", "a film's r²SCAN+rVV10 relaxation in VASP, with steps from PET-MAD, 12 runs (48 to 50 atoms): 267 to 815 s each on 16 vCPUs (AMD EPYC, Intel Xeon).", "relaxations with the learned potential PET-MAD, 6 runs (48 to 50 atoms): 36 to 134 s each on 8 vCPUs (AMD EPYC, Intel Xeon).", "a film's single points in VASP, in r²SCAN+rVV10, r²SCAN, PBEsol and the LDA, with Bader's charges by critic2, 2 runs (48 to 50 atoms): 713 to 740 s each on 16 vCPUs (AMD EPYC).", "a film's one-shot HSE06 single point in VASP, after one in r²SCAN+rVV10, 2 runs (48 to 50 atoms): 776 to 783 s each on 16 vCPUs (AMD EPYC).", "a film's HSE06 single point in VASP, after one in r²SCAN+rVV10, 2 runs (48 to 50 atoms): 4,125 to 4,725 s each on 32 vCPUs (AMD EPYC, Intel Xeon).", "a crystal's single points in VASP, in r²SCAN+rVV10, r²SCAN, PBEsol and the LDA, with Bader's charges by critic2 (12 atoms): 152 s on 8 vCPUs (Intel Xeon).", "a crystal's one-shot HSE06 single point in VASP, after one in r²SCAN+rVV10, 3 runs (12 atoms): 183 to 213 s each on 8 vCPUs (AMD EPYC).", "a crystal's HSE06 single point in VASP, after one in r²SCAN+rVV10, 3 runs (12 atoms): 835 to 1,148 s each on 32 vCPUs (AMD EPYC).", "a crystal's single points in VASP, in r²SCAN+rVV10, r²SCAN, PBEsol and the LDA, with Bader's charges by critic2, 2 runs (12 atoms): 155 to 179 s each on 16 vCPUs (AMD EPYC).", "a crystal's r²SCAN+rVV10 relaxation in VASP, with steps from PET-MAD, 2 runs (12 atoms): 330 to 446 s each on 8 vCPUs (Intel Xeon).", "a molecule's r²SCAN+rVV10 relaxation in VASP, and its single points in the other functionals, 2 runs (3 to 4 atoms): 344 to 457 s each on 16 vCPUs (AMD EPYC, Intel Xeon)."]}